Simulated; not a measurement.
{"formula": "La4Ge2Bi", "space_group": "I-42d", "property": "plasma frequency and Fermi velocity", "method": {"name": "r²SCAN", "program": "The DFT code and BoltzTraP2 26.3.1", "known_error": "In our tests on 28 metals, its plasma frequencies missed the measured ones by 13% in the median and were mostly too high, most of all in the magnets Fe and FeSn, at 1.7 and 2.6 times the measured."}, "notes": ["BoltzTraP2 interpolated the bands from 349 irreducible k-points. The sums over the Fermi surface are at 300 K, without spin–orbit coupling. The plasma frequency is Drude's, unscreened. All electrons are taken to have one mean free path λ, which isn't calculated. Correlations that make electrons heavier are left out.", "These are the figures of the magnetic order that is given, and can change much with that order."], "caution": "The crystal's structure or ground state is in some doubt; see the notes after the results.", "structure": {"cell": {"a": 9.619, "c": 9.484}, "sites": [["La", "16e", 0.0669, 0.1738, 0.3195], ["Ge", "8d", 0.3684, 0.25, 0.125], ["Bi", "4a", 0, 0, 0]], "relaxed_in": "r²SCAN", "starting_structure": "a calculated one from the Alexandria database"}, "values": {"plasma_frequency_eV": 1.45, "rms_fermi_velocity_1e5_m_per_s": 1.91, "resistivity_times_mean_free_path_1e-16_ohm_m2": 49.8, "lowest_plasma_frequency_eV": 1.23, "highest_plasma_frequency_eV": 1.81, "resistivity_times_mean_free_path_along_best_axis_1e-16_ohm_m2": 32.7, "resistivity_times_mean_free_path_along_worst_axis_1e-16_ohm_m2": 67.5, "spin_polarisation_of_current_percent": 39}, "ground_state": {"method": "r²SCAN", "program": "dft", "energy_above_hull_meV_per_atom": 21, "magnetic_order": "ferromagnetic", "kind_of_order_is_decided_in_this_method": false}, "notes_on_the_results": {"notes": ["The plasma frequency is 1.23 eV in the ab plane and 1.81 along c, with a root mean square of 1.45.", "The resistivity times λ is 67.5 × 10⁻¹⁶ Ω m² in the ab plane and 32.7 along c, with a harmonic mean of 49.8.", "The mean plasma frequency is 1.21 eV for the majority spin and 0.80 eV for the minority spin, which add in squares. In these sums the two spins have 0.45 and 0.23 states per eV and atom, with root-mean-square velocities of 1.96 and 1.82 × 10⁵ m/s. With one relaxation time, the current's spin polarisation is 39%, in favour of the majority spin.", "The remaining notes are on the crystal's structure and ground state.", "The magnetic order is undecided, since the lowest states are too close to rank with confidence. DFT often gives a metal weak moments that the real one lacks, so this one's may not be real."]}, "run_times": {"this_property": ["r²SCAN single point with band energies, 7 runs (14 atoms, 6×6×6 k-mesh, spin-polarised): from 47 s (bands at 27 k-points) to 3.7 min (bands at 320 k-points) on 16 vCPUs (AMD EPYC), summing to 16 min.", "BoltzTraP2, band interpolation and Boltzmann transport, 4 runs (14 atoms, 17 bands): from 3 s (27 irreducible k-points) to 5 s (349 irreducible k-points) on 4 vCPUs (AMD EPYC), summing to 14 s.", "Together these used 4.3 vCPU-hours."]}}